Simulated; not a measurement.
{"formula": "PbC10N2H8Br2", "space_group": "C2/m", "property": "large polarons", "method": {"name": "r²SCAN+rVV10, by Fröhlich's model and Feynman's solution of it, from the band masses, the Born charges and the vibrations at Γ, with the response to a field in r²SCAN", "program": "dft", "known_error": "In our tests on six simple semiconductors and halides, the electrons' coupling lay within 20% of the value that follows from measurements in five (listed by Devreese, arXiv:cond-mat/0004497) and was half of it in CuCl (whose measured phonon we took from memory), and holes, edges of d or f bands and compounds of Pb, Bi or Po weren't tested."}, "notes": ["Spin–orbit coupling is left out. Where an edge is made of the levels of Pb or Br, other than s levels, it can change that carrier's mass severalfold, and the other values change with the mass.", "Masses are in electron masses, at the polar phonons' energy from each band edge, and α is the Fröhlich coupling. The model leaves out short-range forces, which can trap a carrier whatever its α.", "Here k is in the reciprocal vectors of the cell that is given.", "The remaining notes are on the crystal's structure and ground state.", "Without spin–orbit coupling, the gap in r²SCAN+rVV10 of a halide of Tl or Pb is typically about 10% too narrow."], "caution": "Some of these results are doubtful; see the notes after them.", "values": {"electron_frohlich_coupling": 7.0, "electron_polaron_binding_meV": null, "electron_polaron_mass_m_e": null, "hole_frohlich_coupling": 5.73, "hole_polaron_binding_meV": null, "hole_polaron_mass_m_e": null, "mean_longitudinal_polar_phonon_meV": 16}, "structure": {"cell": {"a": 12.064, "b": 12.419, "c": 4.135, "beta": 97.69}, "sites": [["N", "4g", 0, 0.2146, 0], ["H", "8j", 0.1475, 0.2228, 0.8], ["H", "8j", 0.1551, 0.4202, 0.7921], ["Pb", "2a", 0, 0, 0], ["C", "4g", 0, 0.4405, 0], ["C", "8j", 0.0823, 0.2701, 0.8902], ["C", "8j", 0.0856, 0.3815, 0.8858], ["Br", "4i", 0.1825, 0, 0.5722]], "relaxed_in": "r²SCAN+rVV10", "starting_structure": "a measured one from the Crystallography Open Database"}, "ground_state": {"method": "r²SCAN+rVV10", "program": "dft", "energy_above_hull_meV_per_atom": 192, "magnetic_order": "none"}, "notes_on_the_results": {"notes": ["ε∞ is 3.45 and ε₀ is 6.34, and 1/ε∞ − 1/ε₀, as a mean over directions, is 0.130. The longitudinal polar modes that screen most lie between 10 and 18 meV.", "Electrons, at the zone-boundary point k = (1, 0, −0.5): the conductivity mass is 2.6, and α uses ⟨√m⟩² = 2.9. Summed over the polar modes, α is 7.00, and with a mean phonon of 16 meV the length √(ħ/2mω) is 9.1 Å. The polaron is bound by 130 meV, and its mass is 63. By direction and band, the masses run from about 1.6 to 8.3 or more, so one mass stands for them only roughly. The polaron's binding and mass count as no value, since so strongly coupled a carrier may well trap itself and hop, which a large polaron's model doesn't describe.", "Holes, at a point near k = (0.76, 0, −0.15): the conductivity mass is 1.9, and α uses ⟨√m⟩² = 2.3. Summed over the polar modes, α is 5.73, and with a mean phonon of 16 meV the length √(ħ/2mω) is 10.1 Å. The polaron is bound by 103 meV, and its mass is 45. With the band's anisotropy, the coupling is taken to add to the polaron's mass as α = 7.60 would in a round band. By direction and band, the masses run from about 0.92 to 4.9 or more, so one mass stands for them only roughly. The polaron's binding and mass count as no value, since so strongly coupled a carrier may well trap itself and hop, which a large polaron's model doesn't describe."]}, "run_times": {"this_property": ["r²SCAN+rVV10 finite-difference Γ-point phonons with their ground state (23 atoms, 64 k-points): 2.6 min on 16 vCPUs (AMD EPYC).", "r²SCAN DFPT permittivity and Born charges with their ground state (23 atoms, 64 k-points, further k-points of its own for the field's response): 18 s on 16 vCPUs (AMD EPYC).", "r²SCAN+rVV10 single point with band energies, 2 runs (23 atoms, 40 k-points): 10 s (bands at 197 k-points) and 11 s (bands at 105 k-points) on 16 vCPUs (AMD EPYC).", "r²SCAN+rVV10 single point with band energies (23 atoms, 40 k-points, bands at 1 k-point): 13 s on 4 vCPUs (AMD EPYC).", "Together these used 54 vCPU-minutes."]}}